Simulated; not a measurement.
{"formula": "Ag7TaS6", "space_group": "Pc", "property": "refractive index and optical absorption", "method": {"name": "r²SCAN by independent particles, moved to HSE06's gap, without excitons, local fields, phonons or spin–orbit coupling", "program": "dft", "known_error": "In our tests on 54 crystals with direct gaps over 1.2 eV, it missed the refractive index measured below the gap by 3% on average, while Abbe numbers were about a quarter too high, and absorption near the edge was often only half the measured."}, "notes": ["The onsets share the error of HSE06's gap. In our tests on nine compounds of Cu with an early transition metal, HSE06 was usually too wide, by 0.3 eV on average, and in two such oxides of Ag it was within 0.25.", "The remaining notes are on the crystal's structure and ground state.", "r²SCAN puts Cu's and Ag's filled d levels too high, so such a compound's gap is typically 0.6 to 1.1 eV too narrow, and can close."], "caution": "Some of these results are doubtful; see the notes after them.", "values": {"refractive_index_at_long_wavelengths": 2.74, "electronic_permittivity": 7.48, "refractive_index_at_589_nm": 3.12, "refractive_index_at_589_nm_by_polarisation": {"at 12° from a": 3.03, "along b": 3.14, "at 25° from c": 3.19}, "birefringence_at_long_wavelengths": 0.089, "birefringence_at_589_nm": 0.158, "abbe_number": null, "onset_of_direct_absorption_at_1_per_μm_eV": 1.93, "onset_above_band_gap_eV": 0.24, "onset_of_direct_absorption_at_10_per_μm_eV": 2.63, "direct_absorption_at_589_nm_per_μm": 1.4, "efficiency_of_an_ideal_solar_cell_0.5_μm_thick_by_direct_absorption_percent": 22.3}, "structure": {"cell": {"a": 7.75, "b": 7.264, "c": 13.249, "beta": 126.58}, "sites": [["Ag", "2a", 0, 0.0147, 0], ["Ag", "2a", 0.0302, 0.4277, 0.9606], ["Ag", "2a", 0.2802, 0.4695, 0.7588], ["Ag", "2a", 0.4436, 0.1406, 0.9361], ["Ag", "2a", 0.6183, 0.2134, 0.7972], ["Ag", "2a", 0.8293, 0.344, 0.5662], ["Ag", "2a", 0.9599, 0.0347, 0.1987], ["Ta", "2a", 0.5727, 0.2479, 0.2615], ["S", "2a", 0.4624, 0.2341, 0.3892], ["S", "2a", 0.4212, 0.0115, 0.1198], ["S", "2a", 0.443, 0.4931, 0.6381], ["S", "2a", 0.8188, 0.273, 0.0325], ["S", "2a", 0.9391, 0.2471, 0.3629], ["S", "2a", 1.0669, 0.2691, 0.7964]], "relaxed_in": "r²SCAN", "starting_structure": "a measured one from the Crystallography Open Database"}, "ground_state": {"method": "r²SCAN", "program": "dft", "energy_above_hull_meV_per_atom": 8, "magnetic_order": "none"}, "notes_on_the_results": {"notes": ["Every transition is moved up by 0.59 eV, which makes the least direct gap 1.70 eV, as in HSE06. That is also its band gap, to within 0.02 eV.", "The transition across r²SCAN's least direct gap, at Γ, is weak: its Kane energy 2|p|²/m is 0.64 eV, as a mean over polarisations. The first transition at that point whose mean Kane energy is 1 eV or more lies 0.49 eV higher.", "Some polarisation reaches 1 per μm at 1.73 eV, and at 2.28 eV all of them do, a spread of 0.55 eV. The first polarisation lies along b and the last at 21° from a, 90° apart.", "Up to 9 eV, the mean ε₂, smoothed, has a peak of 8.3 at 4.2 eV.", "Light of 589 nm lies above the direct gap, so the index there is the real part of a complex one, which we haven't tested and which can change fast with the wavelength. The mean index rises by 0.4236 from 656 to 486 nm, for an Abbe number of 5.0, which doesn't count, since the crystal absorbs at or near those wavelengths.", "Sunlight (AM1.5G) offers 22.8 mA/cm² above the band gap of 1.69 eV, of which a film 500 nm thick on a mirror, with no reflection at its front, absorbs 17.5. With only the radiative loss of a perfect absorber with that gap, a film's efficiency would be 22.3%.", "The remaining notes are on the crystal's structure and ground state.", "The crystal's relaxation moved far from the starting structure.", "Learned potentials relaxed some other structures of this formula and put them higher, and DFT didn't calculate them, so one may still be lower."]}, "run_times": {"this_property": ["HSE06 single point with band energies (28 atoms, 24 k-points, bands at 6 k-points): 2.1 min on 32 vCPUs (AMD EPYC).", "r²SCAN single point with independent-particle optics, 2 runs (28 atoms, 36 k-points): 32 s (1 k-point for the optics, 50 empty bands) and 14 min (123 empty bands) on 16 vCPUs (AMD EPYC).", "Together these used 5.0 vCPU-hours."]}}